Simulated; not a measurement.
{"formula": "LiMnAlF6", "space_group": "P-31c", "property": "magnetic ordering temperature, exchange couplings and magnons", "method": {"name": "r²SCAN+U (U = 1.7 eV on Mn) fit to collinear orders' energies, with a classical Monte Carlo", "program": "The DFT code and UppASD 6.0.2", "known_error": "On oxides and fluorides with a U it was mostly too low, and came within a quarter of the measured ordering temperature for 7 of 9 in our first test but only 1 of 11 in a second, where it gave 0.1 to 2 times the measured one, and it was far too high for a ferromagnetic iodide."}, "notes": ["These values belong to the calculated collinear order, which may well not be the real one, and another order would have others.", "The couplings are from the energies of collinear orders, with the relaxed crystal held. 11 runs were made, in cells of up to 36 atoms. The k-meshes have 24 to 75 points.", "The magnons are from linear spin-wave theory without anisotropy.", "The Curie–Weiss temperature is much rougher than an ordering temperature, and can have the wrong sign where couplings compete.", "A coupling's neighbours are the number of such pairs that an atom of its first site has, on average.", "With the same couplings, quantum spins S would have mean-field and Curie–Weiss temperatures (S + 1)/S times as large as these classical ones.", "With a U the couplings and magnons may still be too strong. Classical spins order too low, which can hide that in the temperature.", "The remaining notes are on the crystal's structure and ground state.", "In our tests on five chlorides and bromides, the gap in r²SCAN with a U was up to 1.5 eV too narrow. We have tested no fluoride, whose gap may be several eV too narrow.", "r²SCAN+U can choose the wrong magnetic order, or give one to a crystal that really has none."], "caution": "The crystal's structure or ground state is in some doubt; see the notes after the results.", "structure": {"cell": {"a": 4.921, "c": 9.101}, "sites": [["Li", "2c", "1/3", "2/3", 0.25], ["Mn", "2b", 0, 0, 0], ["Al", "2d", "2/3", "1/3", 0.25], ["F", "12i", 0.0274, 0.366, 0.6379]], "relaxed_in": "r²SCAN+U (U = 1.7 eV on Mn)", "starting_structure": "a calculated one from the Alexandria database"}, "values": {"neel_temperature_K": 1.6, "mean_field_temperature_K": 2.0, "curie_weiss_temperature_K": -1.4, "model_keeps_the_order": true, "magnon_bandwidth_meV": 0.22, "fastest_magnon_speed_km_per_s": 0.12, "slowest_magnon_speed_km_per_s": 0.09, "mean_spins_with_what_they_induce_μB": {"Mn": 5.0}, "chief_couplings": [{"pair": "Mn–Mn", "distance_Å": 4.55, "neighbours": 2, "spins": "opposed", "J_meV": -0.02}, {"pair": "Mn–Mn", "distance_Å": 4.92, "neighbours": 6, "spins": "parallel", "J_meV": 0.01}, {"pair": "Mn–Mn", "distance_Å": 6.7, "neighbours": 6, "spins": "opposed", "J_meV": -0.06}, {"pair": "Mn–Mn", "distance_Å": 9.1, "neighbours": 2, "spins": "parallel", "J_meV": 0.0}]}, "ground_state": {"method": "r²SCAN+U", "program": "dft", "energy_above_hull_meV_per_atom": 0, "magnetic_order": "antiferromagnetic", "kind_of_order_is_decided_in_this_method": false}, "notes_on_the_results": {"notes": ["They are fitted to E = −Σ J e·e over pairs of unit vectors, so a positive J favours parallel spins. There are 4 couplings, out to 9.1 Å, which take in those of longer bonds. The fit has no separate term for 2 bonds within that reach, the shortest at 6.70 Å, so their couplings are either missing or taken in by others. The fit misses the energies by 0.00 meV per spin, where those energies span 0.43 meV per spin.", "All of one atom's couplings add up to: Mn +0.51 meV. In such a sum each counts as positive where it favours this order. In the model, parallel spins lie 0.43 meV per spin above this order, with the structure held.", "In the model this order is stable against every small turn, so no spiral, canting or other order lies lower.", "The remaining notes are on the crystal's structure and ground state.", "The magnetic order is undecided, since the lowest states are too close to rank with confidence.", "The gap depends on the order: in r²SCAN+U and on the same k-points, another state, with a net moment of 5.0 μB per formula unit, has a gap that is 0.49 eV narrower."]}, "run_times": {"this_property": ["r²SCAN+U single point, 2 runs (18 atoms, 75 k-points, spin-polarised): 15 to 16 s each on 4 vCPUs (Intel Xeon).", "r²SCAN+U single point, 9 runs (36 atoms, spin-polarised): from 10 s to 17 s (both of those: 24 k-points) on 16 vCPUs (Intel Xeon), summing to 1.9 min.", "UppASD, classical Heisenberg Monte Carlo temperature scan with the model's ground state and spin waves (2 spins and 16 couplings per cell, supercells of some thousands of spins): 23 s on 16 vCPUs (AMD EPYC).", "Together these used 39 vCPU-minutes."]}}